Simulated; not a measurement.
{"formula": "BaScAsH2", "space_group": "Cmcm", "property": "relaxed structure and formation energy", "method": {"name": "r²SCAN", "program": "dft", "known_error": "On compounds other than oxides and halides in our tests, it missed measured formation enthalpies by 0.06 eV per atom and volumes by 1.6% on average. Its competing phases and elements may have used any of our builds. Put on one zero, their energies agreed within 0.13 meV per atom in nine of ten, but about one magnetic run in fifty ended in another state."}, "notes": ["A learned potential took the relaxation's first steps, and DFT finished it. No distortion of lower symmetry was looked for, except any that an order of spins or orbitals brings, so the crystal may be unstable against one.", "The hull is built from a list of measured and predicted phases of these elements, in the same method. Most of those were relaxed by a learned potential and then loosely by DFT, which in a few left the potential's cell as it was.", "In our tests the cohesive energies of 22 transition metals missed by 0.4 eV per atom on average, and a compound carries its elements' errors in proportion.", "The formation energy leaves out zero-point energy, which matters with so much hydrogen.", "The formation energy is relative to bcc Ba, hcp Sc (ferromagnetic in r²SCAN, unlike the real metal; the moments lower that metal by about 40 meV per Sc atom), black As (not its usual form) and H₂ molecules.", "Our list of phases has no other structure of this formula, so none was compared."], "caution": "Some of these results are doubtful; see the notes after them.", "values": {"formation_energy_eV_per_atom": -1.064, "energy_above_hull_meV_per_atom": 0, "cohesive_energy_eV_per_atom": 3.79, "band_gap_eV": 0.15, "gap_is_direct": true, "least_direct_gap_eV": 0.15, "density_g_per_cm3": 4.58, "volume_Å3_per_atom": 18.82, "magnetic_order": "none", "dimensions_of_bonding": 3, "is_polar": false, "nearest_neighbours_Å": {"Sc–H": 2.03, "Ba–H": 2.64, "Sc–As": 2.78}, "neighbours": {"Ba": "6 H (4 at 2.64 and 2 at 2.68 Å) and 3 As (1 at 3.42 and 2 at 3.50 Å)", "Sc": "2 H at 2.03 Å (180° apart) and 4 As at 2.78 Å [ScH₂As₄ octahedron]", "As": "4 Sc at 2.78 Å and 3 Ba (1 at 3.42 and 2 at 3.50 Å)", "H": "1 Sc at 2.03 Å and 3 Ba (2 at 2.64 and 1 at 2.68 Å)"}, "shortest_distances_of_other_pairs_Å": {"Sc–Sc": 3.76, "Ba–Sc": 3.88, "Ba–Ba": 3.97}, "lowest_mixture_of_other_formulas": [{"formula": "BaH2", "space_group": "Pnma", "share_of_atoms": 0.6, "formation_energy_eV_per_atom": -0.637, "structure_is_from": "the Materials Project"}, {"formula": "ScAs", "space_group": "Fm-3m", "share_of_atoms": 0.4, "formation_energy_eV_per_atom": -1.593, "structure_is_from": "the Materials Project"}], "energy_above_that_mixture_meV_per_atom": -44}, "structure": {"cell": {"a": 3.973, "b": 12.603, "c": 7.516}, "sites": [["Ba", "4c", 0, 0.269, 0.25], ["Sc", "4a", 0, 0, 0], ["As", "4c", 0, 0.5407, 0.25], ["H", "8f", 0, 0.1578, 0.5542]], "relaxed_in": "r²SCAN", "before_relaxation": {"source": "a calculated one from the Alexandria database", "space_group": "Cmcm", "cell": {"a": 4.008, "b": 12.637, "c": 7.434}, "sites": [["Ba", "4c", 0, 0.2705, 0.25], ["Sc", "4a", 0, 0, 0], ["As", "4c", 0, 0.5425, 0.25], ["H", "8f", 0, 0.158, 0.5545]]}}, "notes_on_the_results": {"notes": ["With a gap as narrow as this crystal's, r²SCAN can put the wrong valley lowest, as it does in Ge.", "Through its 3 As and 6 H, Ba shares faces with 2 Ba and 2 Sc, edges with 4 Ba and 4 Sc, and corners with 4 Ba and 4 Sc. Through its 4 As and 2 H, Sc shares faces with 2 Ba, edges with 4 Ba and 4 Sc, and corners with 4 Ba and 4 Sc (Sc–As–Sc 159°).", "The relaxed crystal is itself among the listed phases, one from Alexandria.", "No moments survive from a start with parallel spins.", "The band gap is direct, at the zone-boundary point k = (0, 1, 0). Here k is in the reciprocal axes of the conventional cell.", "In r²SCAN, a gap as narrow as this crystal's is often half the real one, or less."]}, "run_times": {"relaxation_and_ground_state": ["The learned potential PET-MAD, first guess at the structure, which DFT may not use (10 atoms): 13 s on 4 vCPUs (Intel Xeon).", "r²SCAN single point, 5 runs (10 atoms): from 6 s (80 k-points, light settings) to 20 s (320 k-points) on 4 vCPUs, summing to 55 s.", "r²SCAN relaxation (10 atoms, 96 k-points, 5 steps): 22 s on 4 vCPUs (Intel Xeon).", "r²SCAN single point with band energies (10 atoms, 120 k-points, bands at 142 k-points): 6 s on 16 vCPUs (AMD EPYC).", "r²SCAN single point with band energies, 2 runs (10 atoms, 120 k-points): 6 s (bands at 4 k-points) and 8 s (bands at 17 k-points) on 4 vCPUs (AMD EPYC).", "Together these used 8.5 vCPU-minutes."]}}